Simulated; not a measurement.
{"step": "Ta(CH3)3Cl2* + Al(CH3)2* → Ta(CH3)3Cl* + Al(CH3)2Cl*", "face": "Al₃Ta(110)", "about": "Part of a network of reactions for the thermal atomic layer deposition of Al3Ta on itself. The slab was cut from the crystal at rev-vdW-DF2's lattice (a = 3.846, c = 8.550 Å), and is 8.1 Å thick, with its lowest 57% of atoms held and Al outermost. In rev-vdW-DF2 it had the lowest surface energy of 23 endings of 9 low-index faces that aren't polar, each in its smallest cell, at chemical potentials midway between those of the film's equilibria with its two neighbouring solids. In rev-vdW-DF2's tests of this slab with Cl, CO and an adatom, a finer k-mesh than the energies' moved an energy of adsorption by up to 0.01 eV (0.7%), a wider cell (where the site was the same) by 0.01 eV (0.6%), and more held layers by 0.04 eV (2.3%), where the percentages are of those energies' mean size.", "method": "Plane-wave PAW DFT in our DFT code. rev-vdW-DF2 made the structures and vibrations, from starts that learned potentials proposed, and r²SCAN+rVV10, optB88-vdW and RPBE are single points on those structures. optB88-vdW is close kin to rev-vdW-DF2, so their agreement shows little, and RPBE has no dispersion, so it binds large fragments too weakly. A star marks what is adsorbed. Each fragment is alone in its cell on a clean face, where a film that grows is crowded and rough. Energies are electronic, with no zero-point energy unless they say so. The slab is Al66Ta18, with its lowest 48 atoms held, in a cell of 1.40 nm² by 27.5 Å, with a dipole correction. Its k-mesh is 2×2 shifted for structures and 3×3 for energies, which are extrapolated from a Gaussian smearing of 0.2 eV. Each energy had a search for lower electronic states. rev-vdW-DF2's also tested for a magnet, and the other methods have spin only where it found one. Wavenumbers are with the slab held still, so by the reduced mass the stretch of a bond to one of its atoms is too low, by up to about half where that atom is much the lighter. Reactants and products are each at their lowest found, and apart, from runs that aren't among those timed here. For a metal complex that any cycle doses, a whole silane, H2, O2, O3 and N2O, that is only among the forms in which it lands from the gas. Atoms count as bonded within 1.22 times the sum of their covalent radii plus 0.1 Å, and hollows of different stacking aren't told apart.", "search": "The learned potential PET-MAD began 18 scans and 40 guesses with the bonds half made, and refined the lowest, which it also tried at 24 other places. Another learned potential climbed from 32 copies of the lowest tops. DFT tried 2 of the lowest paths, and a lower one may exist. Moves between sites and conformers are taken to be faster than the step. One calculator jumped between all these structures, which is the likely cause of any warning on its trajectory's energy.", "known_errors": ["Against 15 barriers of small molecules on Ru, Rh, Ir and NiAl, derived from measurements (three are those of functionals that match molecular beams, one of them RPBE), the mean absolute error was 0.41 eV (46% of the mean size) in rev-vdW-DF2, 0.50 (55%) in r²SCAN+rVV10, 0.35 (39%) in optB88-vdW and 0.16 (18%) in RPBE. On average rev-vdW-DF2 put the 7 from the gas 0.56 eV (77%) too low, the 5 splittings on the surface 0.29 eV (31%) too low and the 3 recombinations 0.28 eV (22%) too high. In rev-vdW-DF2, 29 differences between them of over 0.2 eV (0.87 on average) were 58% off, and 86% had the right sign. So rev-vdW-DF2 missed our pass mark (0.2 eV and 25%, with differences under 50% off and 85% right in sign). RPBE met it. Trends between faces are barely tested. No measured case had a halogen, a precursor or a large ligand, or was on Mo or a silicide.", "In all 26 whole reactions that were checked against tabulated enthalpies (of metal halides, carbonyls and RuO₄), all four methods put the way from the gaseous precursor to the film too far uphill, by a mean 1.6 to 1.9 eV a molecule (47% to 57% of the mean size). Their spread doesn't show this error, and how it's shared among the steps is unknown.", "A random 162 steps were searched again on PET-MAD alone, about three times as hard and from another seed. In rev-vdW-DF2 its top was over 0.1 eV lower (about 14% of a typical barrier) in 24, and that much higher in 11. Only 10 of the lower ones were converged saddles that lead to the products, and those were at most 0.5 eV lower.", "As a test of the program alone, VASP made r²SCAN+rVV10 single points on the same structures for 1099 steps of smaller fragments without spin. Its barriers differed from our DFT code's by a mean 0.004 eV (0.6% of their mean size), and by at most 0.03."], "outcome": "On the lowest proposed path DFT couldn't converge this step's saddle, so the barrier is only an estimate, which may be too high or too low. The top is no stationary point: DFT relaxed it with its reacting coordinates held where PET-MAD's path was highest, and with springs on any other bond within the adsorbate that was about to part. Its distances from the slab were held too, as a first relaxation slid away from that point or was otherwise unsound. ", "reaction_energy_eV": {"rev-vdW-DF2": -2.24, "r²SCAN+rVV10": -2.38, "optB88-vdW": -2.05, "RPBE": -1.35, "range": "1.03 eV, 51% of their mean size (0.33 eV without RPBE)", "signs": "agree"}, "in_rev-vdW-DF2": {"apart": {"Ta(CH3)3Cl2*": "Cl to 1 Al", "Al(CH3)2*": "Al to 4 Al and 1 Ta", "Al(CH3)2Cl*": "Al to 3 Al and 1 Ta; C to 1 Al; Cl to 1 Al", "Ta(CH3)3Cl*": "Ta to 4 Al and 1 Ta; C to 1 Al (×3); Cl to 1 Al"}, "at_the_top": {"bonds_to_the_slab_Å": {"Cl15–Al(s)": [2.44], "Al16–Al(s)": [2.66, 2.91, 3.04], "Al16–Ta(s)": [2.75], "C17–Al(s)": [2.16]}, "own_bonds_Å": {"Ta1–C2": 2.12, "Ta1–C6": 2.12, "Ta1–C10": 2.11, "Ta1–Cl14": 2.28, "Cl15–Al16": 2.44, "Al16–C17": 2.28, "Al16–C21": 1.98}, "bader_charge_e": -0.75, "bader_charges_e": {"Ta1": 2.07, "C2": -0.51, "C6": -0.51, "C10": -0.49, "Cl14": -0.55, "Cl15": -0.88, "Al16": 1.52, "C17": -0.87, "C21": -0.7}, "work_function_eV": {"clean": 4.01, "with_it": 3.65}, "d_band_centre_of_the_bonded_atoms_when_clean_eV": 0.47, "moment_of_the_cell_μB": 0.71, "largest_move_of_a_slab_atom_Å": 0.18, "wavenumbers_cm-1": "53i 27i 7 17 48 54 65 70 75 89 101 118 119 130 133 139 143 148 155 160 177 182 190 209 251 270 374 381 395 435 448 499 507 518 543 547 550 575 591 622 631 665 1145 1155 1162 1175 1200 1333 1342 1346 1350 1356 1366 1380 1390 1393 1396 2865 2868 2889 2899 2904 2926 2937 2947 2950 2953 2954 2971 2978 2997 3015"}}, "notes": ["Ta(CH3)3Cl2* is taken as it lands from the gas, with no full bond from its Ta to the slab. A form with one may be much lower, and may be the one in which it lands on another face."], "run_times": ["a search for a fragment's poses with the learned potential PET-MAD (99 atoms): 643 s on 16 vCPUs (AMD EPYC).", "a search for a step's saddles with the learned potential PET-MAD (108 atoms): 2,115 s on 16 vCPUs (AMD EPYC).", "rev-vdW-DF2 search for a saddle and its ends in our DFT code, with the learned potential PET-MAD choosing the steps, 2 runs (108 atoms): 4,816 to 11,252 s each on 16 vCPUs (AMD EPYC).", "rev-vdW-DF2 relaxation of a slab in our DFT code (84 atoms): 35 s on 16 vCPUs (AMD EPYC).", "rev-vdW-DF2 single point on a slab in our DFT code, with a search for lower electronic states, 2 runs (84 atoms): 17 to 232 s each on 16 vCPUs (AMD EPYC).", "r²SCAN+rVV10 single point on a slab in our DFT code, with a search for lower electronic states (84 atoms): 101 s on 16 vCPUs (AMD EPYC).", "optB88-vdW single point on a slab in our DFT code, with a search for lower electronic states (84 atoms): 38 s on 16 vCPUs (AMD EPYC).", "RPBE single point on a slab in our DFT code, with a search for lower electronic states (84 atoms): 43 s on 16 vCPUs (AMD EPYC).", "searches for saddles and their ends with a learned potential, and not DFT (108 atoms): 22 s on one shared H100.", "rev-vdW-DF2 relaxation of a held top in our DFT code, with the learned potential PET-MAD choosing the steps, 2 runs (108 atoms): 105 to 197 s each on 16 vCPUs (AMD EPYC).", "rev-vdW-DF2 single point on a slab in our DFT code, with a search for lower electronic states (108 atoms): 158 s on 32 vCPUs (AMD EPYC).", "r²SCAN+rVV10 single point on a slab in our DFT code, with a search for lower electronic states (108 atoms): 319 s on 32 vCPUs (AMD EPYC).", "optB88-vdW single point on a slab in our DFT code, with a search for lower electronic states (108 atoms): 200 s on 32 vCPUs (AMD EPYC).", "RPBE single point on a slab in our DFT code, with a search for lower electronic states (108 atoms): 193 s on 32 vCPUs (AMD EPYC).", "rev-vdW-DF2 force constants of an adsorbate by finite differences in our DFT code, 4 runs (108 atoms): 887 to 2,740 s each on 16 vCPUs (AMD EPYC, Intel Xeon)."]}